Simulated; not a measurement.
{"formula": "Ba3Sc2O5S", "space_group": "P4/mmm", "property": "Bader charges", "method": {"name": "r²SCAN, with Bader's analysis of the density", "program": "our DFT code", "known_error": "In our tests on over 100 crystals, our DFT code's and VASP's mean charges of an element differed by 0.01 e in the median, and by about 0.3 e at most, in perchlorates, where our DFT code's match a calculation with all the electrons."}, "notes": ["Sites are numbered by element in the order of the structure's list, and are given only where an element's atoms differ by 0.05 e or more.", "A Bader charge is not an oxidation state: in a salt it's usually smaller, and in an alloy it also counts how the atoms share the space.", "Our own script averages the atoms' charges, and gives any maximum of the density on a bond between two like atoms of a non-metal or metalloid to those atoms.", "The remaining notes are on the crystal's structure and ground state.", "The gap in r²SCAN is typically 20 to 30% too narrow, by our tests."], "values": {"mean_charges_e": {"Ba": 1.51, "Sc": 2.03, "O": -1.42, "S": -1.47}, "charges_of_unlike_sites_e": {"Ba1": 1.56, "Ba2": 1.48}, "mean_basin_volumes_Å3": {"Ba": 23.7, "Sc": 9.0, "O": 14.5, "S": 34.9}}, "structure": {"cell": {"a": 4.145, "c": 11.433}, "sites": [["Ba", "1a", 0, 0, 0], ["Ba", "2g", 0, 0, 0.3479], ["Sc", "2h", 0.5, 0.5, 0.1733], ["O", "1c", 0.5, 0.5, 0], ["O", "4i", 0, 0.5, 0.1979], ["S", "1d", 0.5, 0.5, 0.5]], "relaxed_in": "r²SCAN", "starting_structure": "a calculated one, made by putting other elements into a structure from the Materials Project or the Crystallography Open Database and relaxing it with the learned potential PET-OMat"}, "ground_state": {"method": "r²SCAN", "program": "our DFT code", "energy_above_hull_meV_per_atom": 0, "magnetic_order": "none"}, "run_times": {"this_property": ["Our DFT code, r²SCAN single point with Bader charges (11 atoms, 196 k-points): 10 s on 4 vCPUs (AMD EPYC)."]}}